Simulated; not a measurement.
{"formula": "C14H19NO5", "space_group": "P1", "property": "relaxed structure and formation energy", "method": {"name": "r²SCAN+rVV10", "program": "dft", "known_error": "On molecular and organic crystals with hydrogen in our tests, none with a Hubbard U, it put 14 formation energies 0.1 eV per atom below their measured enthalpies, and made volumes 5% too small, on average. Its competing phases and elements may have used any of our builds. Put on one zero, their energies agreed within 0.13 meV per atom in nine of ten, but about one magnetic run in fifty ended in another state."}, "notes": ["The hull is built from a list of measured and predicted phases of these elements, in the same method. Most of those were relaxed by a learned potential and then loosely by DFT, which in a few left the potential's cell as it was.", "The formation energy leaves out zero-point energy, which matters with so much hydrogen.", "The cohesive energy is relative to free atoms, and not to free molecules.", "An organic compound can lie far above the hull and still keep, since its bonds change only over high barriers.", "The groups are judged by their atoms' distances, and leave out bonds to metals.", "A label such as C1 counts that element's sites, in the structure's order.", "The formation energy is relative to graphite, H₂ molecules, O₂ molecules and N₂ molecules.", "Our list of phases has no other structure of this formula, so none was compared.", "In a crystal of molecules, the gap in r²SCAN+rVV10 was typically 35 to 45% narrower than by G₀W₀ in our tests."], "values": {"formation_energy_eV_per_atom": -0.315, "energy_above_hull_meV_per_atom": 184, "cohesive_energy_eV_per_atom": 4.71, "band_gap_eV": 3.74, "gap_is_direct": false, "least_direct_gap_eV": 3.75, "density_g_per_cm3": 1.37, "volume_Å3_per_atom": 8.75, "magnetic_order": "none", "covalent_groups_of_non_metals_per_formula_unit": {"C14H19NO5": 1}, "dimensions_of_bonding": 0, "is_polar": true, "nearest_neighbours_Å": {"H–O": 1.01, "C–H": 1.08, "C–O": 1.21, "C–C": 1.36, "C–N": 1.36}, "neighbours": {"C1": "1 H at 1.09 Å, 1 O at 1.44 Å and 2 C at 1.51 and 1.52 Å", "C2, C4, C7 and C8": "3 H at 1.09 Å and 1 C at 1.51 to 1.53 Å", "C3": "1 O at 1.24 Å, 1 N at 1.36 Å and 1 C at 1.46 Å", "C5": "1 H at 1.10 Å, 1 O at 1.42 Å, 1 N at 1.49 Å and 1 C at 1.54 Å", "C6": "4 C (3 at 1.53 and 1 at 1.54 Å)", "C9": "2 O at 1.21 and 1.32 Å (125° apart) and 1 C at 1.53 Å", "C10 and C11": "1 H at 1.08 Å and 2 C at 1.36 to 1.42 Å (C–C–C 106 to 107°)", "C12": "1 H at 1.09 Å, 1 N at 1.46 Å and 2 C at 1.52 and 1.53 Å", "C13": "1 H at 1.08 Å, 1 O at 1.35 Å and 1 C at 1.36 Å (O–C–C 111°)", "C14": "1 O at 1.37 Å and 2 C at 1.37 and 1.46 Å", "H1, H2, H3, H4, H5, H6, H7, H8, H9, H10, H12, H13, H14, H15, H16, H17, H18 and H19": "1 C at 1.08 to 1.10 Å", "H11": "1 O at 1.01 Å, facing 1 O at 1.56 Å (O–H···O 170°)", "O1 and O2": "2 C at 1.35 to 1.44 Å (107 to 109° apart)", "O3 and O5": "1 C at 1.21 to 1.24 Å", "O4": "1 H at 1.01 Å and 1 C at 1.32 Å", "N": "3 C (1 at 1.36, 1 at 1.46 and 1 at 1.49 Å)"}, "lowest_mixture_of_other_formulas": [{"formula": "C", "share_of_atoms": 0.321}, {"formula": "H2O", "space_group": "R-3", "share_of_atoms": 0.308, "formation_energy_eV_per_atom": -1.067, "structure_is_from": "the Materials Project"}, {"formula": "CH4", "space_group": "I-43m", "share_of_atoms": 0.192, "formation_energy_eV_per_atom": -0.258, "structure_is_from": "the Materials Project"}, {"formula": "NH3·H2O", "space_group": "Pbca", "share_of_atoms": 0.179, "formation_energy_eV_per_atom": -0.675}], "energy_above_that_mixture_meV_per_atom": 184}, "measured": ["Measured at an unlisted temperature: a = 7.119 Å, b = 7.525 Å, c = 8.242 Å, α = 104.82°, β = 115.53° and γ = 96.83° (Nandurkar et al., ACS Combinatorial Science, 2013; COD 4507426). The relaxed volume is 8.2% smaller. In the measured cell, the relaxed fractional coordinates put every atom but H within 0.16 Å of its measured place, and every H within 0.34 Å. A measured place of H is often rough, above all where it was found with X-rays, which hardly see H and put it too near the atom that it is bonded to.", "Measured: volume 9.53 Å³/atom (296 K, diffraction)."], "structure": {"cell": {"a": 7.032, "b": 7.26, "c": 8.019, "alpha": 103.62, "beta": 116.98, "gamma": 97.4}, "sites": [["C", "1a", 0, 0, 0], ["C", "1a", 0.0095, 0.7463, 0.3825], ["C", "1a", 0.1147, 0.5617, 0.919], ["C", "1a", 0.127, 0.0521, 0.8998], ["C", "1a", 0.2127, 0.8416, 0.2082], ["C", "1a", 0.2327, 0.7936, 0.3912], ["C", "1a", 0.3286, 0.6169, 0.4066], ["C", "1a", 0.3947, 0.9739, 0.5731], ["C", "1a", 0.6775, 0.7446, 0.9495], ["C", "1a", 0.7144, 0.2547, 0.3996], ["C", "1a", 0.744, 0.3779, 0.5802], ["C", "1a", 0.8702, 0.784, 0.911], ["C", "1a", 0.9214, 0.2527, 0.4314], ["C", "1a", 0.968, 0.4434, 0.7105], ["H", "1a", 0.0117, 0.04, 0.747], ["H", "1a", 0.0352, 0.7197, 0.5189], ["H", "1a", 0.2171, 0.4832, 0.2817], ["H", "1a", 0.2317, 0.2032, 0.9774], ["H", "1a", 0.2322, 0.9543, 0.897], ["H", "1a", 0.3321, 0.1037, 0.57], ["H", "1a", 0.3528, 0.5893, 0.5421], ["H", "1a", 0.3728, 0.8565, 0.2136], ["H", "1a", 0.4216, 0.9449, 0.7084], ["H", "1a", 0.4868, 0.6427, 0.4094], ["H", "1a", 0.4685, 0.5351, 0.932], ["H", "1a", 0.5552, 1.0091, 0.5808], ["H", "1a", 0.5602, 0.1769, 0.264], ["H", "1a", 0.6161, 0.4076, 0.6127], ["H", "1a", 0.8038, 0.7264, 0.7511], ["H", "1a", 0.8929, 0.0958, 1.0022], ["H", "1a", 0.8948, 0.6131, 0.2587], ["H", "1a", 0.9836, 0.1808, 0.3405], ["H", "1a", 0.932, 0.867, 0.3696], ["O", "1a", 0.0771, 0.3644, 0.6194], ["O", "1a", 0.145, 0.0174, 0.2028], ["O", "1a", 0.3031, 0.5404, 1.0117], ["O", "1a", 0.5929, 0.5541, 0.9017], ["O", "1a", 0.6088, 0.8742, 1.0105], ["N", "1a", 0.0439, 0.6936, 1.0124]], "relaxed_in": "r²SCAN+rVV10", "before_relaxation": {"source": "a measured one from the Crystallography Open Database", "space_group": "P1", "cell": {"a": 7.119, "b": 7.525, "c": 8.242, "alpha": 104.82, "beta": 115.53, "gamma": 96.83}, "sites": [["C", "1a", 0, 0, 0], ["C", "1a", 0.0081, 0.756, 0.3664], ["C", "1a", 0.1061, 0.5688, 0.9029], ["C", "1a", 0.1271, 0.0556, 0.9054], ["C", "1a", 0.2032, 0.8399, 0.1897], ["C", "1a", 0.2224, 0.7917, 0.3657], ["C", "1a", 0.309, 0.6164, 0.3725], ["C", "1a", 0.3839, 0.964, 0.5425], ["C", "1a", 0.6777, 0.7527, 0.938], ["C", "1a", 0.7215, 0.2698, 0.409], ["C", "1a", 0.7486, 0.3971, 0.587], ["C", "1a", 0.8726, 0.7913, 0.9057], ["C", "1a", 0.9133, 0.2669, 0.4309], ["C", "1a", 0.9624, 0.454, 0.7013], ["H", "1a", 0.0294, 0.0478, 0.7778], ["H", "1a", 0.0296, 0.7349, 0.4825], ["H", "1a", 0.2034, 0.5067, 0.2676], ["H", "1a", 0.2161, 0.1837, 0.9779], ["H", "1a", 0.2165, 0.9706, 0.9005], ["H", "1a", 0.3305, 0.0749, 0.5377], ["H", "1a", 0.3389, 0.5972, 0.4911], ["H", "1a", 0.3446, 0.8589, 0.1949], ["H", "1a", 0.4017, 0.9394, 0.6563], ["H", "1a", 0.4393, 0.635, 0.3632], ["H", "1a", 0.4837, 0.5522, 0.895], ["H", "1a", 0.5205, 0.9854, 0.5441], ["H", "1a", 0.5911, 0.2025, 0.2994], ["H", "1a", 0.642, 0.4314, 0.6152], ["H", "1a", 0.8252, 0.7499, 0.7682], ["H", "1a", 0.9023, 0.0817, 0.999], ["H", "1a", 0.9082, 0.6457, 0.2586], ["H", "1a", 0.9403, 0.1988, 0.3355], ["H", "1a", 0.9511, 0.8647, 0.3586], ["O", "1a", 0.0683, 0.3753, 0.6098], ["O", "1a", 0.1367, 0.0103, 0.1922], ["O", "1a", 0.2873, 0.5444, 0.9875], ["O", "1a", 0.6009, 0.5701, 0.8972], ["O", "1a", 0.6025, 0.8763, 0.9879], ["N", "1a", 0.0392, 0.6991, 0.9993]]}}, "notes_on_the_results": {"notes": ["DFT reaches this structure both by itself and after a learned potential has taken the relaxation's first steps. No distortion of lower symmetry was looked for, except any that an order of spins or orbitals brings, so the crystal may be unstable against one.", "Its volume ends 8% smaller than in the measured structure from which it began. The calculation leaves out thermal and zero-point expansion.", "The strongest bonds, judged by their lengths, form separate C₁₄H₁₉O₅N groups, and the shortest contact between those is H–O at 1.56 Å. Between atoms other than H it is O–O at 2.56 Å.", "No moments survive from a start with parallel spins.", "The band gap is indirect, from the zone-boundary point k = (0, 0.5, 0) to the zone-boundary point k = (0, 0, 0.5). The least direct gap lies at the zone-boundary point k = (0, 0, 0.5). Here k is in the reciprocal axes of the conventional cell."]}, "run_times": {"relaxation_and_ground_state": ["The learned potential PET-MAD, first guess at the structure, which DFT may not use (39 atoms): 3.4 min on 4 vCPUs (AMD EPYC).", "r²SCAN+rVV10 single point, 2 runs (39 atoms, 36 k-points, spin-polarised): 13 to 17 s each on 16 vCPUs (AMD EPYC).", "r²SCAN+rVV10 relaxation, 4 runs (39 atoms): from 15 s (3×3×3 k-mesh, 7 steps) to 39 s (36 k-points, 14 steps) on 16 vCPUs (AMD EPYC), summing to 1.7 min.", "r²SCAN+rVV10 single point with band energies, 3 runs (39 atoms, 36 k-points): from 13 s (bands at 30 k-points) to 31 s (bands at 144 k-points) on 16 vCPUs (AMD EPYC), summing to 61 s.", "Together these used 65 vCPU-minutes."]}}